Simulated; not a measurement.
{"formula": "ZnAlCrS4", "space_group": "Imma", "property": "surface energy and band edges", "of": {"face": "(0 0 1)", "terminations": ["2 S, with 2 Al at 0.09 Å beneath it as cut", "Zn, with 2 S at 1.16 Å and 2 Cr at 1.26 Å beneath it as cut"]}, "method": {"name": "r²SCAN on a slab", "program": "dft"}, "notes": ["The cut breaks 4.0 Al–S (2.41 Å), 4.0 Cr–S (2.41 Å) and 4.0 Zn–S (2.33 Å) bonds per nm², for the two new faces together.", "The slab's two sides differ, so its energy and stress are their means, and any pair of numbers is in the order of the terminations.", "The slab is bare and stoichiometric. A learned potential (PET-OMat) chose its cut.", "The remaining notes are on the crystal's structure and ground state.", "r²SCAN can choose the wrong magnetic order, or give one to a crystal that really has none."], "caution": "Some of these results are doubtful; see the notes after them.", "structure": {"cell": {"a": 7.068, "b": 7.078, "c": 10.013}, "sites": [["Zn", "4e", 0, 0.25, 0.6262], ["Al", "4c", 0.25, 0.25, 0.25], ["Cr", "4a", 0, 0, 0], ["S", "8h", 0, 0.0191, 0.2406], ["S", "8i", 0.2317, 0.25, 0.0099]], "relaxed_in": "r²SCAN", "starting_structure": "a calculated one from the Materials Project", "slab": {"atoms": 84, "thickness_A": 30.0, "surface_cell": {"a": 7.07, "b": 7.08, "gamma": 90.0}}}, "values": {"mean_surface_energy_J_per_m2": null, "ionisation_energy_eV": null, "electron_affinity_eV": null}, "ground_state": {"method": "r²SCAN", "program": "dft", "energy_above_hull_meV_per_atom": 0, "magnetic_order": "antiferromagnetic"}, "notes_on_the_results": {"notes": ["As cut, the slab has an electric field inside, from a polar cut or from charge that passes between its sides, and it wasn't relaxed. Another termination of this face needn't have one. Such a field tilts a slab's levels, and makes its energy depend on its thickness. So its figures are unreliable, and none is given as a value.", "The remaining notes are on the crystal's structure and ground state.", "Without a U, the gap in r²SCAN of a compound with moments on an open d shell can be several times too narrow."], "on_the_method": {"known_error": "None applies, since it gives no value."}}, "run_times": {"this_property": ["The learned potential PET-OMat, first guess at the structure, which DFT may not use (28 atoms): 9 s on 4 vCPUs (AMD EPYC).", "The learned potential PET-OMat, screening and relaxations of candidate slabs, 5 runs: from 57 s (at most 96 atoms, 1 face) to 3.8 min (at most 200 atoms, 5 faces) on 16 vCPUs, summing to 12 min.", "r²SCAN relaxation in a fixed cell, 7 runs (spin-polarised, cell with vacuum): from 63 s (56 atoms, 6 k-points, 7 steps) to 4.1 min (84 atoms, 18 k-points, 5 steps) on 16 vCPUs (AMD EPYC), summing to 16 min.", "r²SCAN single point, 17 runs (spin-polarised): from 10 s (28 atoms, 72 k-points) to 10 min (84 atoms, 64 k-points, cell with vacuum) on 16 vCPUs (AMD EPYC), summing to 39 min.", "r²SCAN single point, 2 runs (28 atoms, spin-polarised): 16 s (3×3×3 k-mesh) and 21 s (20 k-points) on 4 vCPUs (AMD EPYC).", "r²SCAN single point with band energies, 3 runs (bands at 14 k-points, spin-polarised, cell with vacuum): from 3.0 min (84 atoms, 12 k-points) to 8.0 min (84 atoms, 40 k-points) on 16 vCPUs (AMD EPYC), summing to 15 min.", "r²SCAN single point with band energies (28 atoms, 18 k-points, bands at 1 k-point, spin-polarised): 23 s on 4 vCPUs (AMD EPYC).", "HSE06 single point with band energies (28 atoms, 18 k-points, bands at 1 k-point, spin-polarised): 32 s on 16 vCPUs (AMD EPYC).", "HSE06 single point, 3 runs (spin-polarised, cell with vacuum): from 5.8 min to 7.8 min (both of those: 56 atoms, 6 k-points) on 16 vCPUs (AMD EPYC), summing to 21 min.", "Together these used 28 vCPU-hours.", "These runs were for 5 cuts of its faces together."]}}